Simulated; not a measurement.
{"formula": "Ag2ZnIn", "space_group": "P4/mmm", "property": "optical response and colour of a metal", "method": {"name": "r²SCAN", "program": "dft", "known_error": "In our tests on 21 metals, its reflectance near 633 nm missed the measured one by 4 percentage points in the median, but by 19 to 28 in copper, TiN and AuAl₂, and in an earlier test by 38 in VN."}, "notes": ["The spectrum is that of independent particles, without local fields or spin–orbit coupling. The free electrons' damping isn't calculated, but taken as 0.1 eV. The transitions between bands are smeared by 0.1 eV, and their lifetimes, which would smooth peaks and dips, are left out.", "A reflectance is a flat surface's at normal incidence, and the colour is that of its mirror reflection in daylight. They and ε are means over polarisations. The film is free-standing and has that mean ε, and the sunlight is AM1.5G. The sphere is far smaller than the wavelength, and a value for a range is a mean over photon energy.", "r²SCAN puts the filled d bands of Ag too high, so any transitions from them begin too low, in a true metal by some tenths of an eV.", "The lowest plasmon is taken as the first energy at which ε₁ rises through zero with an ε₂ under 2, or under 5 if that zero is sharp. The strongest peak of energy loss can lie far higher. Over 8 eV ε₁ often grazes zero, so the plasmon can be many eV wide, and another zero could have counted. Its energy hasn't been tested against measurement."], "values": {"unscreened_plasma_energy_of_free_electrons_eV": 7.48, "least_unscreened_plasma_energy_over_polarisations_eV": 6.24, "polarisation_of_plasmon_and_onset": "across c", "lowest_plasmon_eV": 10.38, "interband_onset_eV": null, "reflectance_percent": {"450 nm": 81, "550 nm": 81, "633 nm": 79, "650 nm": 79}, "permittivity_at_633_nm": {"ε1": -27, "ε2": 26}, "interband_ε2": {"0.5 eV": 26, "0.75 eV": 30, "1 eV": 43, "1.25 eV": 60, "1.5 eV": 47, "2 eV": 24, "3 eV": 6.7, "5 eV": 2.1}, "plasmonic_quality_−ε1/ε2_at_633_nm": 1.1, "colour_CIELAB": {"L*": 92, "a*": -1, "b*": 0, "C*": 1}, "sunlight_absorbed_by_an_opaque_piece_percent": 21, "daylight_through_a_10_nm_film_percent": 15, "width_of_hyperbolic_range_eV": 0.0, "absorption_of_a_small_sphere_in_water_um2_per_um3": {"400 to 700 nm": 8.4, "700 to 1350 nm": 2.3}, "mean_interband_ε2_from_800_to_2500_nm": 43}, "structure": {"cell": {"a": 3.241, "c": 6.79}, "sites": [["Ag", "2g", 0, 0, 0.2164], ["Zn", "1c", 0.5, 0.5, 0], ["In", "1d", 0.5, 0.5, 0.5]], "relaxed_in": "r²SCAN", "starting_structure": "a calculated one from the Alexandria database"}, "ground_state": {"method": "r²SCAN", "program": "dft", "energy_above_hull_meV_per_atom": 53, "magnetic_order": "none"}, "notes_on_the_results": {"notes": ["The free electrons' plasma energy is 7.48 eV (8.0 across c and 6.2 along c). The plasmon is given for light polarised across c, where the crystal conducts best. With the transitions between bands, the lowest plasmon lies at 10.38 eV, where that polarisation's ε₁ rises through zero and ε₂, with the free electrons' part, is 1.3.", "Up to 8 eV, the mean ε₂ of the transitions between bands has a local peak of 60 at 1.2 eV. For light polarised across c, the ε₂ of the transitions between bands is already over 1 at 0.3 eV, the lowest energy that is looked at, so no onset is given. A clear window, in which it stays under 1 just above the plasmon, is looked for only where the plasmon lies under 5 eV.", "At 633 nm, depending on the polarisation, it reflects 78% across c and 80% along c, a contrast of 2 points.", "Between 0.5 and 5 eV, a small sphere of it in water absorbs with its most prominent peak at 4.89 eV, where its cross-section for each volume is 239 μm² per μm³ and ε is −3.3 + 2.1i. The sphere's plasmon needs ε₁ near −3.5 and a small ε₂.", "From 0.83 eV to 1.23 eV, ε₁ is negative for one polarisation and positive for another. But to count as hyperbolic it has to be larger in size than ε₂ in both, and no such range is 0.05 eV wide. Within that stretch it comes nearest at 1.00 eV, where ε is −34 + 43i across c and 25 + 59i along c."]}, "run_times": {"this_property": ["r²SCAN single point with independent-particle optics (4 atoms, 784 k-points, 196-point k-mesh for the optics, 55 bands, k·p interpolation between the k-points): 24 s on 4 vCPUs (AMD EPYC)."]}}